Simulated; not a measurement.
{"material": "amorphous La₂Hf₂O₇", "defect": "O vacancy", "method": "These results are calculated by density functional theory, in the hybrid HSE06 unless a key names another functional. The film is modelled by 6 periodic cells, with no surface, which were chosen from 8 for a low energy and a wide gap. First the learned potential PET-MAD-S 1.6 quenched them from the melt at about 80 K/ps, with springs to keep hot anions from pairing. r²SCAN then aged each by keeping whichever of over 100 local disturbances lowered it, and r²SCAN+rVV10 relaxed it to zero stress. Plain r²SCAN then relaxed its atoms once more. Each site is a random O atom of a cell. The film only relaxes about the defect, and isn't melted or annealed with it. The search can move the defect by a bond or more, and to another place at each charge. Our plane-wave PAW DFT code relaxed each charge at fixed volume and spin, first in r²SCAN (500 eV) from distorted starts and from the neighbouring charges' structures, and then in HSE06 (450 eV) from the best of those, at Γ. Spin–orbit coupling and zero-point motion are left out. Charged cells have Kumagai and Oba's correction, and vertical levels that of Gake et al., both in our own code, with the film's dielectric constants from perturbation theory in r²SCAN, at Γ in one to three of its cells.", "known_error": "In our tests, mostly on vacancies, H and main-group guests in oxides and nitrides, a site's thermodynamic level in HSE06 moved by 0.05 eV in VASP at the same structures (root mean square), by 0.2 in a cell four times as large, and by 0.2 with 60% more starts, which moved a mean of six sites by 0.1. Most hardly moved, and a few by 1 eV or more. Those starts moved HSE06's vertical levels by 0.4 eV, and formation energies in both HSE06 and r²SCAN by 0.2, apart from two sites in Si₃N₄. Where we compared them, HSE06's gaps of such cells lay from about 1.5 eV under measured ones (SiO₂ and AlN) to about 1 over (Nb₂O₅), so whether a level near an edge is in a real film's gap isn't settled.", "check_against_measurements": "In HSE06, eleven vertical levels in amorphous oxides were 0.9 eV from measured absorption, photoemission and detrapping energies (root mean square), which misses our bar of 0.6, though an absorption also has the attraction that these leave out. The error in a change was 1.2 eV, against 2.1 for predicting none. HSE06's thermodynamic levels in two silicate glasses failed against redox potentials in melts: under 80% of pairs were in order, and changes were worse than predicting none. A melt compensates each charge and these cells don't, and the errors follow the defect's charge, by about 1 eV for each unit.", "definitions": "A level is the Fermi level at which two relaxed charges are equal in energy, whatever barrier lies between them. A vertical level keeps the atoms of its first charge, and has no attraction between electron and hole. Each method's edges are its own highest filled and lowest empty levels of the same cell with nothing added. They can be tail states, and they and the film's own traps can lie on the miscoordinated atoms that a fast quench leaves. U is the level at which a charge gains an electron less that at which it loses one. It is given only at sites where every carrier is on or beside the defect, so its mean needn't be the difference of the mean levels. A carrier counts as spread if under about half of it lies in a sphere of 15 atoms' volume. So small a cell can't hold a shallow, hydrogen-like state. A state with no unpaired electron is spin-restricted. Each method has its own state of each charge, which is the lowest that it found, except that one with a spread carrier has to be 0.7 eV lower to count, and one with a carrier trapped elsewhere 0.5 eV. Charges that weren't tried can be lower, as the film itself can trap further carriers. A bond is any contact within 0.45 Å of the covalent radii's sum that no third atom bridges at over 80°. Formation energies have the Fermi level at the method's own valence edge, and exchange atoms with O₂ molecules. They leave out what the glass itself gained, where undoing the defect shows a gain. That as first relaxed is of the vacancy where it was made, with no search. An atom's spin or share is that in its Voronoi cell.", "charges_tried": ["+2", "+1", "0", "−1", "−2"], "site": "1 of 6", "place_angstrom": [7.49, 8.18, 6.09], "bonds_of_the_O_that_was_there_in_r2scan": "Hf at 2.08, Hf at 2.15, La at 2.60, La at 2.61 Å", "the_host_cells_atoms_by_number_of_bonds_in_r2scan": {"Hf": {"6": 19, "7": 1}, "La": {"5": 1, "6": 3, "7": 10, "8": 6}, "O": {"3": 19, "4": 50, "5": 1}}, "structure_before_relaxing_made_from_the_r2scan_host": {"lattice_angstrom": [[11.608, 0.095, 0.041], [0.098, 11.899, -0.053], [0.039, -0.054, 11.783]], "positions_angstrom": {"Hf1": [2.3, 10.76, 7.06], "Hf2": [0.79, 4.84, 4.9], "Hf3": [5.36, 8.16, 6.42], "Hf4": [9.33, 5.96, 0.59], "Hf5": [12.0, 3.34, 2.04], "Hf6": [7.18, 4.64, 6.72], "Hf7": [10.53, 9.94, 8.45], "Hf8": [11.01, 7.3, 10.28], "Hf9": [6.46, 11.43, 2.83], "Hf10": [2.31, 1.45, 9.1], "Hf11": [8.48, 4.21, 9.74], "Hf12": [7.86, 10.2, 6.38], "Hf13": [11.11, 9.93, 4.59], "Hf14": [5.86, 2.86, 3.51], "Hf15": [9.37, 4.67, 3.54], "Hf16": [5.29, 5.91, 8.94], "Hf17": [5.64, 5.4, 0.43], "Hf18": [10.75, 1.04, 11.01], "Hf19": [11.95, 11.83, 1.99], "Hf20": [5.27, 2.53, 9.49], "La21": [11.95, 7.47, 2.62], "La22": [5.07, 8.8, 0.74], "La23": [3.11, 9.66, 3.96], "La24": [3.27, 1.43, 1.13], "La25": [8.85, 1.22, 4.67], "La26": [11.21, 3.37, 7.79], "La27": [3.75, 5.93, 3.11], "La28": [5.24, 10.35, 9.31], "La29": [2.32, 4.95, -1.04], "La30": [9.91, 7.21, 6.02], "La31": [0.83, 1.23, 5.16], "La32": [8.38, 0.95, 8.76], "La33": [7.75, 7.97, 9.56], "La34": [5.32, 0.71, 6.45], "La35": [3.8, 4.11, 6.44], "La36": [8.78, 10.27, 12.15], "La37": [7.78, 2.22, 0.89], "La38": [1.71, 7.23, 7.32], "La39": [1.63, 10.26, 10.71], "La40": [7.38, 8.02, 3.5], "O41": [5.92, 3.92, 1.78], "O42": [-0.69, 1.63, 12.9], "O43": [8.58, 3.53, 7.79], "O44": [11.54, 5.56, 6.75], "O45": [3.67, 5.67, 0.75], "O46": [4.19, 15.46, 3.96], "O47": [1.38, 4.94, 2.91], "O48": [5.87, 10.18, 6.88], "O49": [4.84, 4.4, 10.46], "O50": [3.82, 1.71, 10.62], "O51": [5.62, 1.35, 1.9], "O52": [7.48, 5.73, 8.66], "O53": [8.1, 0.23, 2.09], "O54": [2.48, 5.85, 5.37], "O55": [5.7, 3.97, 8.1], "O56": [7.17, 2.68, 10.26], "O57": [1.06, -1.17, 5.42], "O58": [7.46, 10.51, 4.42], "O59": [8.72, 0.52, 11.18], "O60": [1.48, 3.27, 9.17], "O61": [9.97, 2.69, 9.98], "O62": [3.13, 11.29, 8.85], "O63": [11.04, 11.21, 0.35], "O64": [1.2, 12.61, 10.5], "O65": [1.77, 3.29, 0.6], "O66": [10.79, 6.0, 4.16], "O67": [0.92, 9.56, 8.04], "O68": [3.4, 5.74, 8.36], "O69": [8.04, 3.09, 3.33], "O70": [9.97, 9.96, 6.36], "O71": [3.36, 8.91, 6.64], "O72": [5.82, 6.83, 1.88], "O73": [8.41, 5.35, 5.27], "O74": [10.23, 4.37, 1.59], "O75": [0.47, -2.08, 2.81], "O76": [10.11, 7.82, 8.42], "O77": [3.9, 2.15, 7.91], "O78": [10.5, -0.09, 9.21], "O79": [8.98, 7.74, 11.55], "O80": [10.99, 9.3, 10.36], "O81": [1.21, 6.81, 9.69], "O82": [12.95, 1.63, 2.8], "O83": [5.53, 7.96, 8.49], "O84": [10.8, 11.91, 3.81], "O85": [3.54, 11.6, 5.65], "O86": [11.29, 6.77, 0.47], "O87": [1.33, 0.75, 7.48], "O88": [7.07, 9.62, 1.88], "O89": [7.77, 0.34, 6.58], "O90": [7.76, 4.86, -0.12], "O91": [0.42, 8.12, 5.25], "O92": [6.01, 0.71, 8.83], "O93": [3.73, 9.47, 10.88], "O94": [9.95, 5.5, 10.23], "O95": [1.49, 3.3, 5.99], "O96": [6.71, 9.75, -0.85], "O97": [11.01, 3.4, 4.01], "O98": [6.22, 1.01, 4.32], "O99": [8.61, 6.21, 2.43], "O100": [5.6, 6.07, 6.63], "O101": [8.39, 10.16, 8.48], "O102": [2.1, 11.41, 1.05], "O103": [6.24, 3.32, 5.58], "O104": [-1.85, 8.52, 3.77], "O105": [2.62, 7.84, 2.62], "O106": [5.87, 6.81, 10.77], "O107": [10.42, 1.79, 6.3], "O108": [4.63, 10.61, 2.49], "O109": [5.01, 8.07, 4.44]}}, "gap_in_hse06_ev": 5.25, "gap_in_r2scan_ev": 4.15, "levels": [{"charges": "+2/+1", "above_valence_edge_in_hse06_ev": 3.71, "below_conduction_edge_in_hse06_ev": 1.53, "above_valence_edge_in_r2scan_ev": 2.95}, {"charges": "+1/0", "above_valence_edge_in_hse06_ev": 3.99, "below_conduction_edge_in_hse06_ev": 1.25, "above_valence_edge_in_r2scan_ev": 3.25}, {"charges": "0/−1", "above_valence_edge_in_hse06_ev": 4.68, "below_conduction_edge_in_hse06_ev": 0.57, "above_valence_edge_in_r2scan_ev": 3.84}, {"charges": "−1/−2", "above_valence_edge_in_hse06_ev": 4.88, "below_conduction_edge_in_hse06_ev": 0.37, "above_valence_edge_in_r2scan_ev": 4.1}], "vertical_levels": [{"from_charge": "+2", "to_charge": "+1", "above_valence_edge_in_hse06_ev": 4.83, "below_conduction_edge_in_hse06_ev": 0.41}, {"from_charge": "+1", "to_charge": "+2", "above_valence_edge_in_hse06_ev": 2.49, "below_conduction_edge_in_hse06_ev": 2.76}, {"from_charge": "+1", "to_charge": "0", "above_valence_edge_in_hse06_ev": 4.76, "below_conduction_edge_in_hse06_ev": 0.48}, {"from_charge": "0", "to_charge": "+1", "above_valence_edge_in_hse06_ev": 3.15, "below_conduction_edge_in_hse06_ev": 2.1}, {"from_charge": "−1", "to_charge": "0", "above_valence_edge_in_hse06_ev": 3.81, "below_conduction_edge_in_hse06_ev": 1.43}, {"from_charge": "−1", "to_charge": "−2", "above_valence_edge_in_hse06_ev": 5.49, "below_conduction_edge_in_hse06_ev": -0.25, "notes_on_hse06": ["Here it lies within the conduction band."]}, {"from_charge": "−2", "to_charge": "−1", "above_valence_edge_in_hse06_ev": 4.21, "below_conduction_edge_in_hse06_ev": 1.04}], "u_by_charge_in_hse06_ev": {"+1": 0.28, "0": 0.68, "−1": 0.2}, "neutral_formation_energy_as_first_relaxed_in_hse06_ev": 6.5, "neutral_formation_energy_as_first_relaxed_in_r2scan_ev": 6.78, "states_in_hse06": [{"charge": "+2", "unpaired_electrons": 0, "lowest_of_the_charges_tried_at_fermi_levels": "below 3.71 eV", "formation_energy_in_hse06_ev": -1.53, "formation_energy_in_r2scan_ev": 0.25, "correction_included_in_hse06_ev": 0.17, "O_atoms_that_moved_over_1.2_angstrom_and_may_have_moved_the_defect": 1, "unpaired_electrons_tried_in_either_method": [0], "starts": {"HSE06": 1, "r²SCAN": 13}, "largest_force_ev_per_angstrom": 0.039, "relaxed_positions_of_atoms_that_moved_over_0.15_angstrom": {"Hf7": [10.65, 9.89, 8.52], "Hf9": [6.25, 11.72, 2.56], "Hf12": [7.96, 10.12, 6.72], "La25": [8.92, 1.36, 4.72], "La33": [7.77, 7.9, 9.73], "La37": [8.1, 2.3, 0.88], "O41": [5.77, 4.29, 2.12], "O46": [4.18, 15.39, 4.1], "O51": [5.55, 1.59, 1.82], "O58": [7.5, 8.28, 5.99], "O70": [10.03, 9.93, 6.49], "O79": [8.99, 7.81, 11.69], "O80": [11.19, 9.24, 10.4], "O81": [1.18, 6.63, 9.64], "O88": [7.0, 9.8, 2.16], "O89": [7.85, 0.17, 6.45], "O98": [6.28, 0.85, 4.27], "O101": [8.37, 10.11, 8.62], "O104": [-2.07, 8.71, 3.96], "O108": [4.47, 10.82, 2.34], "O109": [5.08, 8.26, 4.42]}}, {"charge": "+1", "unpaired_electrons": 1, "carriers": "on or beside the defect", "lowest_of_the_charges_tried_at_fermi_levels": "above 3.71 eV and below 3.99 eV", "formation_energy_in_hse06_ev": 2.19, "formation_energy_in_r2scan_ev": 3.2, "correction_included_in_hse06_ev": 0.02, "O_atoms_that_moved_over_1.2_angstrom_and_may_have_moved_the_defect": 1, "atoms_with_most_spin": [{"atom": "Hf12", "spin": 0.22, "from_where_the_vacancy_was_made_angstrom": 2.1, "bonds": "O at 2.00, O at 2.00, O at 2.04, O at 2.05, O at 2.10 Å"}, {"atom": "Hf9", "spin": 0.21, "from_where_the_vacancy_was_made_angstrom": 4.9, "bonds": "O at 2.01, O at 2.02, O at 2.03, O at 2.08, O at 2.11 Å"}], "unpaired_electrons_tried_in_either_method": [1], "starts": {"HSE06": 1, "r²SCAN": 22}, "largest_force_ev_per_angstrom": 0.031, "relaxed_positions_of_atoms_that_moved_over_0.15_angstrom": {"Hf9": [6.32, 11.54, 2.73], "Hf12": [7.91, 10.17, 6.58], "O58": [7.48, 8.25, 5.99], "O80": [11.15, 9.26, 10.37], "O88": [7.04, 9.68, 2.04]}}, {"charge": "0", "unpaired_electrons": 0, "carriers": "on or beside the defect", "lowest_of_the_charges_tried_at_fermi_levels": "above 3.99 eV and below 4.68 eV", "formation_energy_in_hse06_ev": 6.18, "formation_energy_in_r2scan_ev": 6.44, "O_atoms_that_moved_over_1.2_angstrom_and_may_have_moved_the_defect": 1, "other_minima": [{"uncorrected_energy_over_this_in_hse06_ev": 0.32, "unpaired_electrons": 0}], "unpaired_electrons_tried_in_either_method": [0, 2], "starts": {"HSE06": 2, "r²SCAN": 21}, "largest_force_ev_per_angstrom": 0.037, "relaxed_positions_of_atoms_that_moved_over_0.15_angstrom": {"O58": [7.48, 8.23, 5.99]}}, {"charge": "−1", "unpaired_electrons": 1, "carriers": "on or beside the defect", "lowest_of_the_charges_tried_at_fermi_levels": "above 4.68 eV and below 4.88 eV", "formation_energy_in_hse06_ev": 10.86, "formation_energy_in_r2scan_ev": 10.28, "correction_included_in_hse06_ev": 0.11, "O_atoms_that_moved_over_1.2_angstrom_and_may_have_moved_the_defect": 1, "atoms_with_most_spin": [{"atom": "Hf12", "spin": 0.2, "from_where_the_vacancy_was_made_angstrom": 2.1, "bonds": "O at 2.03, O at 2.07, O at 2.12, O at 2.12, O at 2.17 Å"}, {"atom": "Hf13", "spin": 0.18, "from_where_the_vacancy_was_made_angstrom": 4.2, "bonds": "O at 2.04, O at 2.07, O at 2.12, O at 2.12, O at 2.14, O at 2.23 Å"}, {"atom": "Hf9", "spin": 0.12, "from_where_the_vacancy_was_made_angstrom": 4.8, "bonds": "O at 2.02, O at 2.04, O at 2.08, O at 2.09, O at 2.21 Å"}], "unpaired_electrons_tried_in_either_method": [1], "starts": {"HSE06": 1, "r²SCAN": 26}, "largest_force_ev_per_angstrom": 0.043, "relaxed_positions_of_atoms_that_moved_over_0.15_angstrom": {"Hf13": [10.92, 10.05, 4.59], "O57": [0.92, -1.16, 5.48], "O58": [7.48, 8.24, 5.97], "O70": [10.02, 9.72, 6.48]}}, {"charge": "−2", "unpaired_electrons": 0, "carriers": "on or beside the defect", "lowest_of_the_charges_tried_at_fermi_levels": "above 4.88 eV", "formation_energy_in_hse06_ev": 15.74, "formation_energy_in_r2scan_ev": 14.38, "correction_included_in_hse06_ev": 0.35, "O_atoms_that_moved_over_1.2_angstrom_and_may_have_moved_the_defect": 1, "unpaired_electrons_tried_in_either_method": [0], "starts": {"HSE06": 1, "r²SCAN": 27}, "largest_force_ev_per_angstrom": 0.014, "relaxed_positions_of_atoms_that_moved_over_0.15_angstrom": {"Hf12": [8.0, 10.24, 6.3], "Hf13": [10.84, 10.12, 4.59], "La21": [11.89, 7.59, 2.75], "La34": [5.32, 0.52, 6.38], "O48": [5.93, 10.18, 7.03], "O57": [0.84, -1.16, 5.53], "O58": [7.49, 8.25, 5.98], "O70": [10.03, 9.66, 6.5], "O76": [10.04, 7.77, 8.56], "O84": [10.87, 12.08, 3.73], "O85": [3.38, 11.64, 5.59], "O109": [4.95, 7.87, 4.46]}}]}